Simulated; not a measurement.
{"series": "HF* → F* + H* on Mo(110)", "what_changes": "the layer that covers the face", "about": "These values are gathered from the members' own records, and the series may have further members that aren't given here. A pair of members is compared in the methods that have both. The methods disagree on it if two put it in opposite orders, each by more than any stated margin, and it's otherwise too close to tell if one is within that margin. Signs are counted likewise. A percentage is null where the mean size is within the margin. Agreement between methods doesn't show that they're right.", "quantities": [{"quantity": "the top above the free molecule, in eV", "methods_and_checks": ["Plane-wave PAW DFT. rev-vdW-DF2 made the structures and vibrations, from starts that learned potentials proposed, and r²SCAN+rVV10, optB88-vdW and RPBE are single points on those structures. optB88-vdW is close kin to rev-vdW-DF2, so their agreement shows little. RPBE has no dispersion, so it binds large fragments too weakly, to the slab and to each other. A star marks what is adsorbed. Energies are electronic, with no zero-point energy unless they say so. PET-MAD ran with D3 dispersion. A covered cell keeps its whole layer, and no barrier to getting through that is counted. Against 15 barriers of small molecules on Ru, Rh, Ir and NiAl, derived from measurements (three are those of functionals that match molecular beams, one of them RPBE), the mean absolute error was 0.41 eV (46% of the mean size) in rev-vdW-DF2, 0.50 (55%) in r²SCAN+rVV10, 0.35 (39%) in optB88-vdW and 0.16 (18%) in RPBE. On average rev-vdW-DF2 put the 7 from the gas 0.56 eV (77%) too low, the 5 splittings on the surface 0.29 eV (31%) too low and the 3 recombinations 0.28 eV (22%) too high. In rev-vdW-DF2, 29 differences between them of over 0.2 eV (0.87 on average) were 58% off, and 86% had the right sign. So rev-vdW-DF2 missed our pass mark (0.2 eV and 25%, with differences under 50% off and 85% right in sign). RPBE met it. Trends between faces are barely tested. No measured case had a halogen, a precursor or a large ligand, or was on Mo or a silicide. That check is of clean faces. Among spectators only two values were checked, water's binding among O on Ru and CO's barrier to burning among O on Rh (with 0.44 of a layer, against the measured 0.5), and the mean absolute error was 0.18 eV (20% of the mean size) in rev-vdW-DF2, 0.33 (37%) in r²SCAN+rVV10, 0.18 (21%) in optB88-vdW and 0.27 (30%) in RPBE. These are too few for a pass."], "members": [{"member": "none", "rev-vdW-DF2": -0.21, "r²SCAN+rVV10": -0.29, "optB88-vdW": -0.21, "RPBE": 0.11}, {"member": "F*, 8 in the cell, or 7.1 a nm²", "note": "Its own record lists doubts.", "rev-vdW-DF2": 0.19, "r²SCAN+rVV10": -0.02, "optB88-vdW": 0.21, "RPBE": 0.71}, {"member": "F*, 12 in the cell, or 10.7 a nm²", "note": "Its own record lists doubts. ", "rev-vdW-DF2": -0.04, "r²SCAN+rVV10": -0.16, "optB88-vdW": -0.02, "RPBE": 0.41}, {"member": "O*, 12 in the cell, or 10.7 a nm²", "note": "Its own record lists doubts. ", "rev-vdW-DF2": 0.35, "r²SCAN+rVV10": 0.2, "optB88-vdW": 0.36, "RPBE": 0.79}, {"member": "C*, 13 in the cell, or 11.6 a nm²", "note": "Its own record lists doubts. ", "rev-vdW-DF2": -0.11, "r²SCAN+rVV10": -0.19, "optB88-vdW": -0.11, "RPBE": 0.26}], "agreement": {"margin": 0.05, "all methods but RPBE": {"on_each_member's_sign": {"agree": 3, "disagree": 0, "too_close_to_tell": 2}, "on_each_pair's_order": {"agree": 9, "disagree": 0, "too_close_to_tell": 1}}, "all methods": {"on_each_member's_sign": {"agree": 1, "disagree": 3, "too_close_to_tell": 1}, "on_each_pair's_order": {"agree": 9, "disagree": 0, "too_close_to_tell": 1}}, "r²SCAN+rVV10 against rev-vdW-DF2": {"on_each_member's_sign": {"agree": 3, "disagree": 0, "too_close_to_tell": 2}, "on_each_pair's_order": {"agree": 9, "disagree": 0, "too_close_to_tell": 1}, "mean_difference": -0.128, "mean_absolute_difference_as_percent_of_the_mean_size": 71.1, "mean_absolute_difference_in_changes_between_members_as_percent_of_their_mean_size": 23.2}, "optB88-vdW against rev-vdW-DF2": {"on_each_member's_sign": {"agree": 4, "disagree": 0, "too_close_to_tell": 1}, "on_each_pair's_order": {"agree": 10, "disagree": 0}, "mean_difference": 0.01, "mean_absolute_difference_as_percent_of_the_mean_size": 5.6, "mean_absolute_difference_in_changes_between_members_as_percent_of_their_mean_size": 4.2}, "RPBE against rev-vdW-DF2": {"on_each_member's_sign": {"agree": 2, "disagree": 2, "too_close_to_tell": 1}, "on_each_pair's_order": {"agree": 10, "disagree": 0}, "mean_difference": 0.42, "mean_absolute_difference_as_percent_of_the_mean_size": 233.3, "mean_absolute_difference_in_changes_between_members_as_percent_of_their_mean_size": 33.8}}}]}